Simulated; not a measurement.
{"formula": "LaGaO3", "space_group": "Pnma", "property": "point defect", "of": {"defect": "interstitial H"}, "method": {"name": "r²SCAN supercell at one k-point, searched from several starting structures in PBEsol, corrected for its size, and set against HSE06's band edges", "program": "VASP 6.6.1, with our DFT code for the band edges and the permittivity, and pydefect 0.10.1 for the correction", "known_error": "Hydrogen's levels were 0.07 eV from measured ones on average in eight semiconductors, though in wide gaps it came out deep where a shallow state is also seen; formation energies were 0.5 eV off for Schottky and Frenkel pairs, nearly all in halides, and a like calculation of neutral oxygen vacancies was 0.8 eV off."}, "notes": ["Charges from +1 to −1 were calculated, in a supercell of 80 atoms whose images lie 11.0 Å apart. There, at one mean-value k-point, away from Γ, VASP relaxed twelve defect structures with PBEsol, and then, with r²SCAN, the best at each charge that the defect held. A relaxation stops, often at its first step in the second functional, once it is predicted to gain under 4 meV more in the first or 8 meV in the second, and that gain is counted. One that runs out of steps may have up to 50 meV left. The size correction (after Kumagai and Oba) uses a static permittivity of 25 to 31 by axis.", "Only its likeliest places were calculated, so a lower one may have been missed. Only the nearest neighbours are listed, so longer bonds may be left out. HSE06 often makes so wide a gap too narrow, by a few tenths of an eV or, in the widest, by over 2 eV, so levels may lie further from one edge or both than is given, and one just inside the true gap may be missed. The edges' error also passes into the formation energies of charged states, and of those with a shallow or localised carrier.", "The remaining notes are on the crystal's structure and ground state.", "The gap in r²SCAN is typically 20 to 30% too narrow, by our tests."], "structure": {"cell": {"a": 5.501, "b": 7.782, "c": 5.523}, "sites": [["La", "4c", 0.0203, 0.25, 0.4947], ["Ga", "4a", 0, 0, 0], ["O", "4c", -0.0086, 0.25, 0.9307], ["O", "8d", 0.2262, 0.5371, 0.7267]], "relaxed_in": "r²SCAN", "starting_structure": "a measured one from the Crystallography Open Database"}, "values": {"host_band_gap_eV": 5.42, "stable_charges": [1, -1], "transition_levels": [{"charges": "+1/-1", "above_valence_band_eV": 4.16, "below_conduction_band_eV": 1.26}], "formation_energy_with_fermi_level_at_valence_band_top_eV": {"+1": -1.17, "-1": 7.16}, "formation_energy_with_fermi_level_in_mid_gap_eV": 1.54, "growth_for_these_energies": {"favours_the_defect": "most", "chemical_potentials_from_elements_at_0_K_eV": {"H": -0.71}, "in_equilibrium_with": ["H₂ gas at 1000 K and 1 bar"]}}, "ground_state": {"method": "r²SCAN", "program": "our DFT code", "energy_above_hull_meV_per_atom": 0, "magnetic_order": "none"}, "notes_on_the_results": {"notes": ["Aligned by the mean electrostatic potential, HSE06's valence-band top lies 0.76 eV below r²SCAN's, and its conduction-band bottom 0.27 eV above r²SCAN's, whose gap is 4.38 eV with the supercell's settings. Unless it is said below, a deep level stays put while those edges move, so its depth changes by that edge's shift.", "The level (+1/−1) takes more than one electron at once (negative U), and there the charge 0 lies 0.49 eV higher with its electron self-trapped (and its self-interaction taken out).", "At a charge of +1, it has 1 O at 0.97 Å. At a charge of −1, it has 1 Ga at 1.87 Å, 2 O at 2.08 Å and 2 La at 2.15 Å.", "The following capture's numbers are only for information, and aren't settled, since one of its two states is never stable. At a charge of 0 the defect can capture a hole from the valence-band top, which frees 4.65 eV. The atoms then move, by 5.2 amu^½ Å in mass-weighted distance, and give 2.76 eV to phonons, so the emission peaks at 1.89 eV. Of that relaxation, 0.37 eV is the correction for the cell's size, mostly for the ions' polarisation beyond it. The motion and its forces are only those within the cell. By the forces that set off that motion, the phonons' mean energy is 167 meV, and so the Huang–Rhys factor is 17. That makes the band 1.60 eV wide at half its height in the cold, and 1.60 eV at 300 K. The two states' parabolas cross 0.32 eV up, which is the classical barrier to capture without light. Any error in HSE06's gap passes into these energies. This capture is at the level (+1/0), 4.65 eV above the valence-band top and 0.77 eV below the conduction-band bottom. That isn't among the levels above, since the state at a charge of 0 misses being stable by 0.49 eV where it comes nearest. In that state the electron traps itself. 30% of its orbital is on one O, with 24% on one H and 20% on one La nearby. The O's bond to H, of 0.97 Å, lengthens by 0.37 Å, its 2 bonds to Ga, of 2.11 Å, shorten by 0.07 Å, and its 4 bonds to La, of 2.57 to 3.22 Å, change by between −0.34 and +0.30 Å. The O moves 0.40 Å relative to those neighbours.", "With the Fermi level at the valence-band top, the formation energy is 3.48 eV at a charge of 0. By these runs that charge is never stable.", "H₂ is taken as no richer than at 1000 K and 1 bar, and all else is at 0 K. Steam and hydrogen's other gaseous compounds are counted only as solids at 0 K, so in a crystal that hydrogen reduces easily the true formation energy is higher. With the Fermi level less than 1.17 eV above the valence-band top its energy is below zero, so it would form until it had pushed the Fermi level back."]}, "run_times": {"this_property": ["Our DFT code, r²SCAN single point (20 atoms, 36 k-points): 8 s on 4 vCPUs (AMD EPYC).", "Our DFT code, HSE06 single point with band energies (20 atoms, 24 k-points, bands at 4 k-points): 86 s on 16 vCPUs (AMD EPYC).", "Our DFT code, r²SCAN single point with band energies (20 atoms, 72 k-points, bands at 4 k-points): 15 s on 4 vCPUs (AMD EPYC).", "Our DFT code, r²SCAN DFPT Γ-point phonons, permittivity and Born charges with their ground state (20 atoms, 36 k-points, further k-points of its own for the field's response): 46 s on 16 vCPUs (AMD EPYC).", "pydefect, finite-size charge corrections, 17 runs: 2 to 3 s each on 4 vCPUs, summing to 37 s.", "Its runs, timed or not, include those on the perfect crystal, and any on an element, but not those behind its hull of competing phases."]}}